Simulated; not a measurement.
{"formula": "KNaP3", "space_group": "Fmmm", "property": "electric field gradients and quadrupole couplings", "method": {"name": "r²SCAN", "program": "dft", "known_error": "In our tests on 74 crystals, 83 quadrupole couplings of various elements lay typically 10% from the measured ones, and within 25% four times in five, though small ones can be far off."}, "notes": ["The gradients are for atoms at rest. Vzz is the tensor's principal value of largest size. A coupling is the size of eQVzz/h, for the isotope's tabulated quadrupole moment Q (Stone, IAEA, INDC(NDS)-0833, 2021). A site's number counts its element's sites in the structure's order."], "caution": "Some of these results are doubtful; see the notes after them.", "values": {"sites": {"K": {"Vzz_1e21_V_per_m2": -1.24, "asymmetry": 0.54, "isotope": "39K", "quadrupole_coupling_size_MHz": 1.81, "highest_NQR_line_MHz": 0.946}, "Na": {"Vzz_1e21_V_per_m2": 0.67, "asymmetry": 0.07, "Vzz_axis": "along a", "isotope": "23Na", "quadrupole_coupling_size_MHz": 1.68, "highest_NQR_line_MHz": 0.843}, "P1": {"Vzz_1e21_V_per_m2": 6.35, "asymmetry": 0.9}, "P2": {"Vzz_1e21_V_per_m2": 6.69, "asymmetry": 0.86}}}, "structure": {"cell": {"a": 8.962, "b": 8.939, "c": 12.286}, "sites": [["K", "8h", 0, 0.2153, 0], ["Na", "8f", 0.25, 0.25, 0.25], ["P", "8i", 0, 0, 0.321], ["P", "16n", 0.2063, 0, 0.4124]], "relaxed_in": "r²SCAN", "starting_structure": "a calculated one from the Open Quantum Materials Database"}, "ground_state": {"method": "r²SCAN", "program": "dft", "energy_above_hull_meV_per_atom": 23, "magnetic_order": "none"}, "notes_on_the_results": {"notes": ["Where the asymmetry is near 1, Vzz's sign and axis say little.", "The remaining notes are on the crystal's structure and ground state.", "At its size, the gap in r²SCAN is typically 20 to 40% too narrow, by our tests, and can be under half the real one."]}, "run_times": {"this_property": ["r²SCAN single point with electric field gradients (10 atoms, 147 k-points): 12 s on 4 vCPUs (Intel Xeon)."]}}